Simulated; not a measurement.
{"formula": "Ba2TiS4", "space_group": "P2_1/c", "property": "electric field gradients and quadrupole couplings", "method": {"name": "r²SCAN+rVV10", "program": "dft", "known_error": "In our tests on 74 crystals, 83 quadrupole couplings of various elements lay typically 10% from the measured ones, and within 25% four times in five, though small ones can be far off."}, "notes": ["The gradients are for atoms at rest. Vzz is the tensor's principal value of largest size. A coupling is the size of eQVzz/h, for the isotope's tabulated quadrupole moment Q (Stone, IAEA, INDC(NDS)-0833, 2021). A site's number counts its element's sites in the structure's order.", "The remaining notes are on the crystal's structure and ground state.", "The gap in r²SCAN+rVV10 is typically 20 to 30% too narrow, by our tests."], "structure": {"cell": {"a": 8.435, "b": 8.291, "c": 11.982, "beta": 113.19}, "sites": [["Ba", "4e", 0.0426, 0.2106, 0.3517], ["Ba", "4e", 0.4212, 0.1273, 0.1645], ["Ti", "4e", 0.2949, 0.692, 0.9898], ["S", "4e", 0.0934, 0.6152, 0.4375], ["S", "4e", 0.2413, 0.0037, 0.604], ["S", "4e", 0.2769, 0.5969, 0.8104], ["S", "4e", 0.4433, 0.1946, 0.9077]], "relaxed_in": "r²SCAN+rVV10", "starting_structure": "a calculated one from the Open Quantum Materials Database"}, "values": {"sites": {"Ba1": {"Vzz_1e21_V_per_m2": -7.58, "asymmetry": 0.45, "isotope": "137Ba", "quadrupole_coupling_size_MHz": 43.2, "highest_NQR_line_MHz": 22.3}, "Ba2": {"Vzz_1e21_V_per_m2": 9.7, "asymmetry": 0.32, "isotope": "137Ba", "quadrupole_coupling_size_MHz": 55.4, "highest_NQR_line_MHz": 28.1}, "Ti": {"Vzz_1e21_V_per_m2": -1.41, "asymmetry": 0.66, "Vzz_axis": "at 46° to its shortest bond (to S)", "isotope": "49Ti", "quadrupole_coupling_size_MHz": 8.42, "highest_NQR_line_MHz": 1.72}, "S1": {"Vzz_1e21_V_per_m2": -1.96, "asymmetry": 0.3, "isotope": "33S", "quadrupole_coupling_size_MHz": 3.29, "highest_NQR_line_MHz": 1.67}, "S2": {"Vzz_1e21_V_per_m2": -1.39, "asymmetry": 0.65, "isotope": "33S", "quadrupole_coupling_size_MHz": 2.34, "highest_NQR_line_MHz": 1.25}, "S3": {"Vzz_1e21_V_per_m2": 2.83, "asymmetry": 0.63, "isotope": "33S", "quadrupole_coupling_size_MHz": 4.75, "highest_NQR_line_MHz": 2.53}, "S4": {"Vzz_1e21_V_per_m2": -1.8, "asymmetry": 0.53, "isotope": "33S", "quadrupole_coupling_size_MHz": 3.02, "highest_NQR_line_MHz": 1.58}}}, "ground_state": {"method": "r²SCAN+rVV10", "program": "dft", "energy_above_hull_meV_per_atom": 13, "magnetic_order": "none"}, "notes_on_the_results": {"notes": ["The remaining notes are on the crystal's structure and ground state.", "The crystal lies 13 meV per atom above another structure of this formula, a measured one (COD 1530516) in space group Pnma."]}, "run_times": {"this_property": ["r²SCAN+rVV10 single point with electric field gradients (28 atoms, 60 k-points): 21 s on 16 vCPUs (AMD EPYC)."]}}